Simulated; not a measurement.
{"formula": "Cu2BeSiTe4", "space_group": "I-42m", "property": "point defect", "of": {"defect": "Si on Be's site"}, "method": {"name": "HSE06 supercell at one k-point, with the atoms held where r²SCAN+rVV10 left them after a search in PBEsol, and corrected for its size", "program": "VASP 6.6.1, with our DFT code for the band gap and the permittivities, our DFT code for the step to the valence-band top, and pydefect 0.10.1 for the correction", "known_error": "This sort of defect wasn't checked systematically, but donors' levels deeper than 0.1 eV were 0.3 eV from measured ones on average, and anion vacancies' 0.5 eV. Any check of this hybrid's levels against measurement, here or in the notes, used r²SCAN's step from the supercell's highest filled level to the valence-band top. None was repeated with the hybrid's own step, which is used here. That step is calculated in our DFT code, and is taken to be the same in VASP."}, "notes": ["Charges from +2 to −2 were calculated, in a supercell of 48 atoms whose images lie 10.9 Å apart. There, at one mean-value k-point, away from Γ, VASP relaxed 15 defect structures with PBEsol, and then, with r²SCAN+rVV10, the best at each charge that the defect held. A relaxation stops, often at its first step in the second functional, once it is predicted to gain under 4 meV more in the first or 8 meV in the second, and that gain is counted. One that runs out of steps may have up to 50 meV left. The size correction (after Kumagai and Oba) uses a static permittivity of 11.9 to 12.0 by axis.", "The remaining notes are on the crystal's structure and ground state.", "The ground state's two gaps alone don't show whether spin–orbit coupling has inverted the bands.", "r²SCAN+rVV10 puts Cu's and Ag's filled d levels too high, so such a compound's gap is typically 0.6 to 1.1 eV too narrow, and can close.", "With spin–orbit coupling a gap in r²SCAN+rVV10 is usually too narrow, unless the bands are inverted, so it needn't be nearer the real one than the gap without."], "caution": "Some of these results are doubtful; see the notes after them.", "structure": {"cell": {"a": 5.786, "c": 11.838}, "sites": [["Cu", "4d", 0, 0.5, 0.25], ["Be", "2a", 0, 0, 0], ["Si", "2b", 0, 0, 0.5], ["Te", "8i", 0.244, 0.244, 0.1245]], "relaxed_in": "r²SCAN+rVV10", "starting_structure": "a calculated one, made by putting other elements into a structure from the Materials Project or the Crystallography Open Database and relaxing it with the learned potential PET-OMat"}, "values": {"host_band_gap_eV": 0.82, "stable_charges": [2, 1, 0], "transition_levels": [{"charges": "+2/+1", "above_valence_band_eV": 0.07, "below_conduction_band_eV": 0.75}, {"charges": "+1/0", "above_valence_band_eV": 0.27, "below_conduction_band_eV": 0.54}]}, "ground_state": {"method": "r²SCAN+rVV10", "program": "our DFT code", "energy_above_hull_meV_per_atom": 33, "magnetic_order": "none"}, "notes_on_the_results": {"notes": ["VASP then ran HSE06 on four of the defect's structures and on the perfect cell, with the atoms held. Those are the states that were stable in r²SCAN or might become so, and the hybrid hasn't tested any other charge. The valence-band top is the perfect cell's highest level, moved by HSE06's own step from its k-point to the true top, and the gap of 0.8 eV is HSE06's by our DFT code. These values leave out spin–orbit coupling, which narrows the ground state's gap by 0.16 eV. The step from the perfect cell's highest filled level to the valence-band top is 0.40 eV, by two HSE06 runs in our DFT code on r²SCAN+rVV10's structures: the perfect supercell at its one k-point, and the crystal's own cell on a k-mesh. Having only one k-point shifts that level, usually downwards through the exact exchange, and counting the step from it cancels that error.", "As the Fermi level rises through the gap, the defect's charge goes from +2 to +1, then 0. (+2/+1) lies 0.07 eV above the valence-band top and 0.75 eV below the conduction-band bottom. (+1/0) lies 0.27 eV above the valence-band top and 0.54 eV below the conduction-band bottom. No negative state was found to be stable in the gap (though the crossing (0/−1) lies only 0.19 eV inside the conduction band).", "Counting from the valence-band top, the study from r²SCAN+rVV10's energies, in the same gap, has (+2/+1) at 0.17 eV; (+1/0) at 0.30 eV.", "At a charge of +2, it has 4 Te at 2.59 Å, where Be had 4 Te at 2.48 Å. At a charge of +1, with one unpaired electron and 53% of the atoms' spin on one Si and two Te, it has 4 Te at 2.61 Å, where Be had 4 Te at 2.48 Å. At a charge of 0, it has 2 Cu at 2.60 Å, 3 Te at 2.76 Å and 1 Si at 2.89 Å, where Be had 4 Te at 2.48 Å (of which 1 Te is now 4.45 Å away), and lies 2.0 Å off the site.", "That near the valence-band top, and at so high a charge, (+2/+1) may not lie in the gap at all, given the error of the correction for the cell's size. Not every starting structure settled in the search for a distortion that traps an electron at a charge of +2, so a lower state at a charge of +1 may have been missed.", "At a charge of 0 it has moved so far that it is really an interstitial beside a vacancy. Only the nearest neighbours are listed, so longer bonds may be left out.", "The charge +1 is stable by only 0.10 eV, which is within this method's error, so it may not be stable at all."]}, "run_times": {"this_property": ["Our DFT code, r²SCAN single point, 2 runs (8 atoms): 6 s (75 k-points) and 17 s (200 k-points) on 4 vCPUs.", "Our DFT code, r²SCAN single point with band energies, 3 runs (8 atoms): from 8 s (5×5×5 k-mesh, bands at 4 k-points) to 18 s (147 k-points, bands at 71 k-points) on 4 vCPUs, summing to 35 s.", "Our DFT code, HSE06 single point with band energies (8 atoms, 75 k-points, bands at 3 k-points): 89 s on 16 vCPUs (AMD EPYC).", "Our DFT code, HSE06 single point (8 atoms, 75 k-points): 22 s on 16 vCPUs (AMD EPYC).", "Our DFT code, r²SCAN DFPT Γ-point phonons, permittivity and Born charges with their ground state (8 atoms, 200 k-points, further k-points of its own for the field's response): 2.7 min on 4 vCPUs (AMD EPYC 9R45).", "pydefect, finite-size charge corrections, 19 runs: 2 to 3 s each on 4 vCPUs (AMD EPYC), summing to 40 s.", "Our DFT code, HSE06 single point of the perfect supercell for the step to the valence-band top (48 atoms, 1 k-point): 11 s on 16 vCPUs (Intel Xeon).", "Our DFT code, HSE06 single point with band edges for the step to the valence-band top (8 atoms, 125 k-points): 18 s on 16 vCPUs (Intel Xeon).", "Its runs, timed or not, include those on the perfect crystal, and the semilocal search for the defect's structures."]}}